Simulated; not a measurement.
{"property": "adsorption energy", "adsorbate": "CF2", "adsorbate_name": "difluorocarbene", "adsorbate_formula": "CF2", "surface": "bare CoSi₂(111), ending in a Si–Co–Si trilayer", "series": ["Adsorption of CFx on bare CoSi₂(111), ending in a Si–Co–Si trilayer, changing the number of F", "Adsorption of CF2 on bare silicides and aluminides, changing the compound"], "definition": "The energy of the slab with one adsorbate, less those of the relaxed clean slab and the free adsorbate, so that a negative one means binding. It has no zero-point, thermal or spin–orbit term.", "method": "Plane-wave PAW DFT, with a dipole correction and Gaussian smearing of 0.2 eV, extrapolated to none. r²SCAN+rVV10 relaxed the slabs at a cutoff of 570 eV with a shifted 3×3 mesh. rev-vdW-DF2 and vdW-DF2 each relaxed the lowest structure and its references again, with no search of its own (so a looser form may be lower in it) and with the slab scaled to its own lattice, at 510 eV (570 for vdW-DF2). The free adsorbate is in a box, at Γ with 0.01 eV of smearing. The DFT code's cutoffs are the middle of a smooth edge, and its single points have its search for lower electronic states. The slab's runs have no spin.", "slab": "The slab was cut from the bulk crystal, with 3 Si–Co–Si trilayers. The lowest is held at the bulk's places. Its cell has 54 Si and 27 Co, and one adsorbate on one side, which is 0.91 per nm².", "search": "The learned potential PET-MAD with D3 and another learned potential proposed poses from 208 starts and 24 further moves. DFT took a few steps in 9 trials, and went on to relax 4. The search was for the whole molecule, and didn't look for its reactions, whose products may lie much lower. Starts were put in contact, so a barrier may lie between the gas and a structure here.", "known_errors": "This sort of face wasn't checked against measurements. On others r²SCAN+rVV10 mostly bound small adsorbates too strongly, with mean errors of 23% for atoms, radicals and CO on bare metals, 31% for other molecules there and 41% on bare conducting compounds. Against the RPA on its own structures, on Cu, Ru, Mo and TiN, r²SCAN+rVV10 bound molecules more strongly by 0.42 eV on average (44%, in 38 cases), and atoms and radicals by 0.45 eV (12%, in 17). rev-vdW-DF2 did so by 21% and 13%. In 70 random cases, two searches that were at least as thorough as this one differed by over 0.05 eV in five (by up to 1.2 eV, or about 50%), and in a sixth only one of them found a minimum with the molecule whole. So a lower structure is missed in a few per cent or more. In 25 cases, 1.3 to 2 times the area moved the energy by 0.02 eV on average (1%), and 0.19 at most. On ten metallic faces two more held layers moved CO's and O's energies by 0.06 eV on average (2%), and by 0.13 at most.", "adsorption_energy_eV": {"r²SCAN+rVV10": -2.52, "rev-vdW-DF2": -2.3, "vdW-DF2": -1.75}, "agreement": "The 3 functionals agree on the sign. They span 0.77 eV, or 31% of r²SCAN+rVV10's value.", "lower_product_from_another_start": {"about": "So in r²SCAN+rVV10 the whole adsorbate is at best metastable. The barrier to this wasn't calculated and may be high, and other products may lie lower.", "binding": "It is split into CF (bonded to the surface's Co and Si) and F (bonded to the surface's Si). Within the adsorbate 1 C–F bond opened. Within the slab 1 Si–Si and 1 Co–Si bonds opened.", "energy_from_the_same_zero_eV": {"r²SCAN+rVV10": -3.52, "rev-vdW-DF2": -3.26, "vdW-DF2": -2.93}}, "in_r²SCAN+rVV10": {"geometry": {"about": "A bond here is a distance within 0.4 Å of the sum of two covalent radii, or 0.3 Å with H.", "binding": "Its C is bonded to 1 Co and 1 Si of the surface.", "bonds_to_the_surface": {"adsorbate C (which had bonds to 2 F) to surface Co": {"ang": [1.97], "bond_index_ICOBI": [0.47]}, "adsorbate C (which had bonds to 2 F) to surface Si": {"ang": [1.94], "bond_index_ICOBI": [0.84]}}, "height_of_its_lowest_C_over_the_outermost_Si_ang": 1.34, "its_most_changed_bonds_free_and_adsorbed_ang": {"C–F": [[1.305, 1.349], [1.305, 1.349]]}, "angles_free_and_adsorbed_deg": {"at its bonded C": [[104.5], [105.2]]}, "largest_move_in_the_slab_but_for_H_ang": {"Co": 0.23}, "shortest_distance_to_its_periodic_images_ang": 9.11}, "parts_of_the_energy_eV": {"straining_the_slab": 0.19, "straining_the_adsorbate": 0.09, "joining_the_two_in_those_shapes": -2.8}, "rVV10's_term_within_the_whole_eV": -0.2, "bader_charges_e": {"net_on_the_adsorbate's_atoms": -0.82, "at_its_closest_bonds_before_and_after": {"surface Co": [-1.02, -0.66], "adsorbate C (which had bonds to 2 F)": [1.37, 0.53], "surface Si": [0.41, 0.97]}}, "dipole_of_the_free_adsorbate_debye": 0.68, "work_function_clean_and_covered_eV": [5.33, 5.43], "d_band_centre_of_the_clean_site_from_the_fermi_level_eV": {"Co": -1.28}, "vibrations": {"about": "Harmonic and unscaled. The slab is fixed but for atoms bonded to the adsorbate (unless 6.5 or more times as heavy as their partner), so some modes are partly the slab's. The zero-point change is with all of it fixed. The adsorbed list has only modes with over 12% of their kinetic energy on the adsorbate. Modes against the surface are rough, and those under 100 cm⁻¹ aren't listed.", "free_per_cm": [1214, 1086, 669], "adsorbed_per_cm": [1063, 1037, 634, 439, 425, 355, 300, 278, 232, 153, 147, 112], "change_of_zero_point_energy_on_adsorption_eV": 0.07}, "structure": {"about": "In Å, from the slab's nearest atom, with z along the outward normal.", "cell_ang": [[11.259, 0.0, 0.0], [-5.629, 9.75, 0.0], [0.0, 0.0, 25.0]], "adsorbate": ["C 1.23 0.71 1.32", "F 1.85 -0.17 2.13", "F 0.77 1.69 2.13"], "nearest_atoms_of_the_slab": ["Si 0.00 0.00 0.00", "Co 2.00 1.16 -0.44", "Si 1.99 3.38 -0.01", "Si 3.92 0.04 -0.01", "Si 0.12 2.20 -1.42", "Si 1.97 -1.00 -1.42", "Co -1.79 1.13 -0.72", "Co 0.09 -2.12 -0.72", "Si -1.79 3.31 -0.05", "Si 1.97 -3.21 -0.05"]}}, "as_the_other_functionals_relaxed_it": {"rev-vdW-DF2": {"lattice_longer_by_percent": 0.8, "bond_from_its_C_to_Co_ang": 1.98}, "vdW-DF2": {"lattice_longer_by_percent": 3.1, "bond_from_its_C_to_Co_ang": 2.04}}, "orbital_levels_from_the_vacuum_eV": {"about": "An empty level within 1.2 eV of the vacuum is left out.", "r²SCAN+rVV10": {"free_adsorbate": {"highest_filled": -7.59, "lowest_empty": -3.33}}}, "runs_below": "They are those on the slab with its adsorbate, and any that ran out of memory. The references' had like inputs, and are left out with their warnings. The first steps were stopped after six on purpose, which the DFT code can call a failure.", "run_times": ["relaxations with a learned potential, and not DFT (84 atoms): 21 s on one shared H100.", "search for poses with the learned potential PET-MAD-S 1.6.0 and D3 (84 atoms): 1,135 s on 16 vCPUs (AMD EPYC).", "r²SCAN+rVV10 first steps from several poses in the DFT code, 3 runs (84 atoms): 939 to 1,355 s each on 8 vCPUs (Intel Xeon).", "r²SCAN+rVV10 relaxation, 3 runs (84 atoms): 342 to 421 s each on 8 vCPUs (AMD EPYC, Intel Xeon).", "r²SCAN+rVV10 forces at displaced structures, for vibrations, in the DFT code (84 atoms): 2,891 s on 8 vCPUs (AMD EPYC).", "r²SCAN+rVV10 single point, 2 runs (84 atoms): 256 to 670 s each on 8 vCPUs (AMD EPYC).", "rev-vdW-DF2 relaxation, 2 runs (84 atoms): 191 to 259 s each on 8 vCPUs (Intel Xeon).", "rev-vdW-DF2 single point, 2 runs (84 atoms): 66 to 74 s each on 8 vCPUs (AMD EPYC).", "vdW-DF2 relaxation, 2 runs (84 atoms): 255 to 301 s each on 8 vCPUs (AMD EPYC, Intel Xeon).", "vdW-DF2 single point, 2 runs (84 atoms): 93 to 191 s each on 8 vCPUs (AMD EPYC, Intel Xeon)."]}